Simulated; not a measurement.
{"formula": "ScSeS", "space_group": "P-1", "property": "lattice thermal conductivity", "of": {"temperature_K": 300}, "method": {"name": "the phonons' Boltzmann equation with three-phonon, four-phonon and isotope scattering, and wave-like tunnelling between branches, on forces from r²SCAN", "program": "The DFT code, phono3py 4.13 and FourPhonon 1.3, with our own scripts for the force constants", "known_error": "In our test of r²SCAN near 300 K on 44 crystals that are bonded in three dimensions, it lay typically 13% above single crystals' measured values and 50% above polycrystals', and one in ten was off by a factor of 2."}, "notes": ["Se and S are ordered here on sites with like surroundings, over which a real sample may mix them at random. The conductivity is the ordered model's. Scattering by disorder is left out, so the disordered alloy's may be several times lower, above all where it mixes unlike masses.", "The conductivity is a mean over directions, for the perfect lattice as it is at 0 K, whether or not that survives to this temperature.", "The force constants were fitted to the forces in 244 randomly displaced supercells, with Born charges found by perturbation theory with r²SCAN.", "The strongest bonds set the cubic forces' share, which says little of a loosely held atom.", "The carriers' medians are weighted by the heat that each mode carries, and that of the free path needn't be the product of the other two. These medians follow whichever modes still carry the heat, so more scattering can raise them.", "Branches are counted from the lowest at each wavevector.", "The phonons' mesh has 1,989 wavevectors, and a listed mode's share of the heat is that of all its equivalent wavevectors together. The modes nearest Γ also stand for the longer waves that the mesh misses, so their shares, and those of the lowest frequencies, depend on the mesh.", "Tunnelling between branches is in the conductivity, and is left out of the shares of the heat and of the medians.", "The grains' walls are taken to scatter every phonon. The values by axis within one grain have the bulk crystal's tunnelling.", "Wavevectors q are in the reciprocal axes of the conventional cell.", "The remaining notes are on the crystal's structure and ground state.", "The gap in r²SCAN is typically 20 to 30% too narrow, by our tests."], "values": {"conductivity_W_per_m_K": 2.7, "conductivity_by_axis_W_per_m_K": {"a": 3.0, "b": 3.0, "c": 2.5}, "principal_conductivities_W_per_m_K": [2.0, 2.9, 3.2], "isotopically_pure_conductivity_W_per_m_K": 2.8, "conductivity_in_100_nm_grains_W_per_m_K": 2.1, "conductivity_by_axis_within_one_100_nm_grain_W_per_m_K": {"a": 2.3, "b": 2.4, "c": 1.9}, "frequency_below_which_heat_is_carried_in_100_nm_grains_cm-1": {"50%": 73, "90%": 241}, "percent_of_heat_by_the_lowest_three_branches_in_100_nm_grains": 62, "lattice_thermal_diffusivity_mm2_per_s": 1.5, "isochoric_heat_capacity_MJ_per_m3_K": 1.78, "heat_carriers": {"median_free_path_nm": 13, "median_speed_km_per_s": 2.4, "median_lifetime_ps": 5.1, "percent_of_heat_capacity_that_carries_half_the_heat": 1.8}, "frequency_below_which_heat_is_carried_cm-1": {"50%": 59, "90%": 200}, "percent_of_heat_by_frequency_cm-1": {"0 to 50": 41, "50 to 100": 33, "100 to 150": 10, "150 to 200": 6, "200 to 250": 3, "250 to 300": 4, "over 300": 3}, "percent_of_heat_by_branch": {"1": 20, "2": 28, "3": 22, "4": 5, "5": 3, "6": 3, "7 to 18": 20}, "modes_that_carry_the_most_heat": [{"branch": 3, "at": "q = (1/17, 0, 0)", "equivalent_wavevectors": 2, "frequency_cm-1": 25, "speed_km_per_s": 4.8, "lifetime_ps": 39, "percent_of_heat": 2.0}, {"branch": 2, "at": "q = (1/17, 0, 0)", "equivalent_wavevectors": 2, "frequency_cm-1": 15, "speed_km_per_s": 2.9, "lifetime_ps": 100, "percent_of_heat": 2.0}, {"branch": 2, "at": "q = (1/17, 0, 1/9)", "equivalent_wavevectors": 2, "frequency_cm-1": 22, "speed_km_per_s": 3.1, "lifetime_ps": 76, "percent_of_heat": 1.7}, {"branch": 3, "at": "q = (0, 0, 1/9)", "equivalent_wavevectors": 2, "frequency_cm-1": 31, "speed_km_per_s": 5.5, "lifetime_ps": 22, "percent_of_heat": 1.6}, {"branch": 2, "at": "q = (0, 1/13, 0)", "equivalent_wavevectors": 2, "frequency_cm-1": 16, "speed_km_per_s": 3.2, "lifetime_ps": 63, "percent_of_heat": 1.5}, {"branch": 3, "at": "q = (0, 1/13, 0)", "equivalent_wavevectors": 2, "frequency_cm-1": 30, "speed_km_per_s": 5.5, "lifetime_ps": 18, "percent_of_heat": 1.2}, {"branch": 3, "at": "q = (1/17, 1/13, 0)", "equivalent_wavevectors": 2, "frequency_cm-1": 38, "speed_km_per_s": 4.8, "lifetime_ps": 23, "percent_of_heat": 1.0}, {"branch": 2, "at": "q = (−1/17, 1/13, 1/9)", "equivalent_wavevectors": 2, "frequency_cm-1": 28, "speed_km_per_s": 3.2, "lifetime_ps": 51, "percent_of_heat": 0.9}], "heat_capacity_weighted_anharmonic_linewidth_percent_of_frequency": 2.7, "cubic_forces_at_classical_thermal_displacements_percent_of_harmonic": 18, "four_phonon_percent_of_heat_carrying_phonons_scattering": 7, "tunnelling_percent_of_conductivity": 6}, "structure": {"cell": {"a": 3.892, "b": 5.166, "c": 6.981, "alpha": 70.28, "beta": 77.33, "gamma": 87.69}, "sites": [["Sc", "2i", 0.2078, 0.1741, 0.1787], ["Se", "2i", 0.3939, 0.7741, 0.5253], ["S", "2i", 0.2039, 0.7188, 0.0767]], "relaxed_in": "r²SCAN", "starting_structure": "a calculated one from the Alexandria database"}, "ground_state": {"method": "r²SCAN", "program": "dft", "energy_above_hull_meV_per_atom": 67, "magnetic_order": "none"}, "notes_on_the_results": {"notes": ["The direction of the lowest principal value lies 24° from the normal to a and b.", "The conductivity would be 8% higher without four-phonon scattering, and 1% lower in the relaxation-time approximation.", "Our own correction for the longest sound waves, which phono3py's mesh samples poorly, gives 9% of the conductivity.", "Tunnelling isn't calculated again for the mean values without four-phonon scattering, with one isotope of each element and in grains, but is held at 0.17 W/(m K).", "By the fitted force constants, the lowest optical mode at Γ is 87 cm⁻¹, with 49% of its kinetic energy on Se, 32% on Sc and 18% on S; and the lowest mode of the waves that double the cell, at q = (0, 0, 1/2), is 50 cm⁻¹, with 55% of its kinetic energy on Sc, 34% on S and 12% on Se.", "A separate calculation of its harmonic spectrum, by frozen waves, found no imaginary mode at its own wavevectors."]}, "run_times": {"this_property": ["Drawing of randomly displaced supercells: 1 s on 4 vCPUs (Intel Xeon).", "r²SCAN single point, 224 runs: from 10 s (18 atoms, 18 k-points) to 37 s (30 atoms, 12 k-points) on 4 vCPUs (AMD EPYC), summing to 79 min.", "r²SCAN single point, 24 runs: from 8 s (18 atoms, 48 k-points) to 18 s (30 atoms, 3×3×3 k-mesh) on 16 vCPUs (AMD EPYC), summing to 5.0 min.", "r²SCAN DFPT permittivity and Born charges with their ground state (6 atoms, 200 k-points, 693-point k-mesh for the density and further k-points of its own for the field's response): 1.9 min on 16 vCPUs (AMD EPYC).", "phono3py and FourPhonon, phonon Boltzmann transport with three-phonon scattering and randomly sampled four-phonon processes, after a fit of force constants to given forces (6 atoms, 1,989 three-phonon q-points): 7.2 min on 16 vCPUs (Intel Xeon).", "Together these used 9.0 vCPU-hours."]}}